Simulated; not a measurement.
{"step": "N2H4* → NH2NH* + H*", "covered_by": "F*, 12 in the cell, or 11.9 a nm²", "face": "Rh(111)", "about": "Part of a network of reactions for the thermal atomic layer deposition of Rh on itself. The slab was cut from the crystal at rev-vdW-DF2's lattice (a = 3.811 Å), and is 6.6 Å thick, with its lowest 50% of atoms held. In rev-vdW-DF2's tests of this slab with Cl, CO and an adatom, a finer k-mesh than the energies' moved an energy of adsorption by up to 0.01 eV (0.6%), a wider cell (where the site was the same) by 0.04 eV (2.1%), and more held layers by 0.06 eV (3.0%), where the percentages are of those energies' mean size. The clean slab has no moment in rev-vdW-DF2, but r²SCAN+rVV10 has a magnetic state that is 3 meV an atom lower, which isn't used.", "method": "Plane-wave PAW DFT in our DFT code. rev-vdW-DF2 made the structures and vibrations, from starts that learned potentials proposed, and r²SCAN+rVV10, optB88-vdW and RPBE are single points on those structures. optB88-vdW is close kin to rev-vdW-DF2, so their agreement shows little. RPBE has no dispersion, so it binds large fragments too weakly, to the slab and to each other. A star marks what is adsorbed. Energies are electronic, with no zero-point energy unless they say so. PET-MAD ran with D3 dispersion. The slab is Rh64, with its lowest 32 atoms held, in a cell of 1.01 nm² by 22.5 Å, with a dipole correction. Its k-mesh is 2×2 shifted for structures and 3×3 shifted for energies, which are extrapolated from a Gaussian smearing of 0.2 eV. Each energy had a search for lower electronic states. rev-vdW-DF2's also tested for a magnet, and the other methods have spin only where it found one. In a bond or a structure the slab's atoms are marked (s) and the layer's (l), and z is from the slab's highest atom under the layer alone. Atoms count as bonded within 1.22 times the sum of their covalent radii plus 0.1 Å, and hollows of different stacking aren't told apart. Wavenumbers are with the slab held still, so by the reduced mass the stretch of a bond to one of its atoms is too low, by up to about half where that atom is much the lighter. The layer is held still too, so the stretch of a heavy atom's bond to one of its light atoms can be several times too low. The layer's copies are spectators, and whatever the equation names is added to them. Every structure has that same count, which stay whole on the slab but are arranged anew, and its energy is taken against the layer alone, as its own search arranged it, which needn't be the lowest way. What is added can squeeze the spectators into the rest of a small cell, which can cost more than on a wide face at this coverage. Only a metal atom that is added, bare or in a complex, may bond to spectators, and not if one of its ligands is their like. Any other bond to one counts as another species, and so as another step. Whether such a layer would form, or last at a process's temperature, isn't tested here. Each reactant and product is at its lowest found, in a cell of its own with the whole layer.", "the_layer_alone_in_rev-vdW-DF2": {"copies_by_their_bonds": {"F to 2 Rh": 6, "F to 1 Rh": 4, "F to 3 Rh": 2}}, "search": "The learned potential PET-MAD began 18 scans and 40 guesses with the bonds half made, tried tops in 64 further arrangements of the spectators, and refined the lowest. DFT tried 3 of its lowest paths, and a lower one may exist. Moves between sites, of the spectators too, are taken to be faster than the step.", "known_errors": ["Against 15 barriers of small molecules on Ru, Rh, Ir and NiAl, derived from measurements (three are those of functionals that match molecular beams, one of them RPBE), the mean absolute error was 0.41 eV (46% of the mean size) in rev-vdW-DF2, 0.50 (55%) in r²SCAN+rVV10, 0.35 (39%) in optB88-vdW and 0.16 (18%) in RPBE. On average rev-vdW-DF2 put the 7 from the gas 0.56 eV (77%) too low, the 5 splittings on the surface 0.29 eV (31%) too low and the 3 recombinations 0.28 eV (22%) too high. In rev-vdW-DF2, 29 differences between them of over 0.2 eV (0.87 on average) were 58% off, and 86% had the right sign. So rev-vdW-DF2 missed our pass mark (0.2 eV and 25%, with differences under 50% off and 85% right in sign). RPBE met it. Trends between faces are barely tested. No measured case had a halogen, a precursor or a large ligand, or was on Mo or a silicide.", "That check is of clean faces. Among spectators only two values were checked, water's binding among O on Ru and CO's barrier to burning among O on Rh (with 0.44 of a layer, against the measured 0.5), and the mean absolute error was 0.18 eV (20% of the mean size) in rev-vdW-DF2, 0.33 (37%) in r²SCAN+rVV10, 0.18 (21%) in optB88-vdW and 0.27 (30%) in RPBE. These are too few for a pass.", "A lower arrangement may exist. A fragment that is no step's reactant has seldom had such a start.", "Of 161 random states and tops on covered faces, a search twice as long from another seed found one lower by over 0.1 eV for 29 (18%), by 1.12 eV at most, and only a higher one for 25. It found one for 1 of the 2 that had none.", "In 14 random cases with no spin in the narrower cells, VASP's r²SCAN+rVV10 gave the saddles' heights over their two ends within 0.008 eV of this program's on average (1.0% of their mean size), and 0.04 eV at worst."], "outcome": "The top is a saddle that was converged on DFT's forces, with a negative curvature along its mode. DFT relaxations from its two sides gave the structures before and after it. Those could stop at 0.05 eV/Å, so either may be a shelf and no true minimum.", "top_above_the_reactants_eV": {"covered": {"r²SCAN+rVV10": 2.47, "optB88-vdW": 2.49, "RPBE": 2.51}, "clean": {"rev-vdW-DF2": 0.83, "r²SCAN+rVV10": 0.88, "optB88-vdW": 0.86, "RPBE": 0.88}}, "top_above_the_free_molecule_eV": {"covered": {"r²SCAN+rVV10": -1.05, "optB88-vdW": -0.76, "RPBE": 0.62, "signs": "differ, but only by RPBE's"}, "clean": {"rev-vdW-DF2": -0.73, "r²SCAN+rVV10": -0.88, "optB88-vdW": -0.66, "RPBE": 0.28}}, "top_above_the_products_eV": {"covered": {"optB88-vdW": 1.25, "RPBE": 1.42}, "clean": {"rev-vdW-DF2": 1.24, "r²SCAN+rVV10": 1.38, "optB88-vdW": 1.21, "RPBE": 1.16}}, "reaction_energy_eV": {"covered": {"rev-vdW-DF2": 1.19, "r²SCAN+rVV10": 1.26, "optB88-vdW": 1.24, "RPBE": 1.09, "range": "0.17 eV, 14% of their mean size (0.07 eV without RPBE)", "signs": "agree"}, "clean": {"rev-vdW-DF2": -0.4, "r²SCAN+rVV10": -0.5, "optB88-vdW": -0.35, "RPBE": -0.28}}, "rise_of_the_top_from_the_clean_face_eV": {"r²SCAN+rVV10": -0.16, "optB88-vdW": -0.1, "RPBE": 0.34, "signs": "differ, but only by RPBE's"}, "rates": {"about": "By transition-state theory, at kT/h over the highest in free energy of the top and the two sides, with no tunnelling, diffusion or count of equivalent paths. Where two fragments meet, a constant is per site, and is to be multiplied by both coverages. The adsorbate's atoms vibrate harmonically on a rigid slab, with imaginary modes and those under 50 cm⁻¹ raised to that, which understates the entropy of what is loosely bound. They leave out the layer's own vibrations and the entropy of its arrangements.", "°C": [200, 300, 400], "forward": {"rev-vdW-DF2_zero_point_change_to_the_top_eV": -0.27, "rev-vdW-DF2_prefactor_over_the_top_at_300_°C_per_s": "1.9e+13", "log10_rate_constant_per_s": {"rev-vdW-DF2": [-9.6, -5.5, -2.7], "r²SCAN+rVV10": [-10.4, -6.1, -3.2], "optB88-vdW": [-10.6, -6.3, -3.3], "RPBE": [-10.8, -6.5, -3.5], "range": [1.2, 1.0, 0.8], "range_without_RPBE": [1.0, 0.8, 0.6]}}, "backward": {"rev-vdW-DF2_zero_point_change_to_the_top_eV": -0.04, "rev-vdW-DF2_prefactor_over_the_top_at_300_°C_per_s": "8.1e+12", "log10_rate_constant_per_s": {"rev-vdW-DF2": [0.3, 2.6, 4.2], "r²SCAN+rVV10": [0.4, 2.6, 4.2], "optB88-vdW": [-0.1, 2.3, 3.9], "RPBE": [-1.9, 0.8, 2.6], "range": [2.3, 1.8, 1.6], "range_without_RPBE": [0.5, 0.3, 0.3]}}, "from_the_gas": {"about": "Of an ideal gas that is trapped at every collision, and then either leaves or takes this step, on 15 sites a nm². It assumes a free way to where the path begins, which may be a ready hole in the layer, so the real chance may be orders of magnitude lower.", "collisions_per_site_and_s_at_10_Pa": [14000.0, 13000.0, 12000.0], "log10_chance_per_collision_if_the_way_in_is_free": {"rev-vdW-DF2": [0.0, 0.0, 0.0], "r²SCAN+rVV10": [0.0, 0.0, 0.0], "optB88-vdW": [0.0, 0.0, 0.0], "RPBE": [-9.9, -9.0, -8.2], "range": [9.9, 9.0, 8.2], "range_without_RPBE": [0.0, 0.0, 0.0]}}}, "in_rev-vdW-DF2": {"apart": {"N2H4*": "N to 1 Rh (×2)", "H*": "H to 3 Rh", "NH2NH*": "N to 1 Rh"}, "along_the_path": {"before": {"eV_against_the_top_on_the_structures_mesh": -2.36, "parting_N1–H2_Å": 1.03, "bonded": "N to 1 Rh (×2)"}, "top": {"eV_against_the_top_on_the_structures_mesh": 0.0, "parting_N1–H2_Å": 1.66, "bonded": "N to 1 Rh (×2); H to 2 Rh"}, "after": {"eV_against_the_top_on_the_structures_mesh": -0.21, "parting_N1–H2_Å": 2.26, "bonded": "N to 1 Rh (×2); H to 3 Rh"}}, "at_the_top": {"bonds_to_the_slab_Å": {"N1–Rh(s)": [2.06], "H2–Rh(s)": [1.77, 1.92], "N4–Rh(s)": [2.12]}, "own_bonds_Å": {"N1–H3": 1.04, "N1–N4": 1.4, "N4–H5": 1.04, "N4–H6": 1.04}, "bader_charge_e": 0.46, "bader_charges_e": {"N1": -0.52, "H2": 0.17, "H3": 0.48, "N4": -0.65, "H5": 0.5, "H6": 0.48}, "work_function_eV": {"the_layer_alone": 8.14, "with_it": 7.38}, "wavenumbers_cm-1": "1081i 205 242 298 363 476 566 754 836 941 1099 1119 1128 1310 1507 3068 3172 3237", "to_the_nearest_spectators_Å": ["H5–F(l) 1.87", "H3–F(l) 1.94", "H2–F(l) 2.07"]}}, "doubts": ["The barrier to getting through the layer from the gas has no estimate here, and may be what limits this step."], "run_times": ["a search for a fragment's layers with the learned potential PET-MAD (88 atoms): 1,709 s on 16 vCPUs (AMD EPYC).", "anneals by molecular dynamics, and relaxations with a learned potential, and not DFT (76 atoms): 104 s on one shared H100.", "relaxations with a learned potential, and not DFT (76 atoms): 2 s on one shared H100.", "rev-vdW-DF2 relaxation of a slab in our DFT code, 4 runs (76 atoms): 58 to 104 s each on 16 vCPUs (AMD EPYC).", "rev-vdW-DF2 single point on a slab in our DFT code, with a search for lower electronic states, 3 runs (76 to 82 atoms): 21 to 303 s each on 16 vCPUs (AMD EPYC).", "a search for a fragment's poses with the learned potential PET-MAD (70 atoms): 148 s on 16 vCPUs (AMD EPYC).", "a search for a step's saddles with the learned potential PET-MAD, 2 runs (70 to 82 atoms): 1,057 to 1,699 s each on 16 vCPUs (AMD EPYC).", "a search for a fragment's poses among spectators with the learned potential PET-MAD (82 atoms): 470 s on 16 vCPUs (AMD EPYC).", "rev-vdW-DF2 search for a saddle and its ends in our DFT code, with the learned potential PET-MAD choosing the steps (82 atoms): 1,683 s on 16 vCPUs (Intel Xeon).", "r²SCAN+rVV10 single point on a slab in our DFT code, with a search for lower electronic states, 2 runs (76 to 82 atoms): 120 to 248 s each on 16 vCPUs (AMD EPYC).", "optB88-vdW single point on a slab in our DFT code, with a search for lower electronic states, 2 runs (76 to 82 atoms): 36 to 46 s each on 16 vCPUs (AMD EPYC).", "RPBE single point on a slab in our DFT code, with a search for lower electronic states, 2 runs (76 to 82 atoms): 35 to 38 s each on 16 vCPUs (AMD EPYC).", "rev-vdW-DF2 force constants of an adsorbate by finite differences in our DFT code (82 atoms): 796 s on 16 vCPUs (Intel Xeon)."]}